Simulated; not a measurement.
{"formula": "BaTeSe3", "space_group": "P2_1/m", "property": "band gap", "method": {"name": "HSE06, without phonons or spin–orbit coupling, but for the values that name the coupling", "program": "dft", "known_error": "In our tests on 150 semiconductors to which it gave 1 to 4 eV, HSE06 missed the measured gap by 0.3 eV on average, and was up to about 1 eV too narrow in ionic ones."}, "notes": ["The change that spin–orbit coupling makes to the gap is from HSE06 made self-consistent with it.", "Coordinates of k are in the reciprocal axes of the conventional cell."], "caution": "The crystal's structure or ground state is in some doubt; see the notes after the results.", "values": {"band_gap_eV": 1.43, "gap_type": "direct", "valence_top_at": "zone-boundary point k = (0.5, 0, 0)", "conduction_bottom_at": "zone-boundary point k = (0.5, 0, 0)", "least_direct_gap_eV": 1.43, "band_gap_with_spin_orbit_eV": 1.42, "least_direct_gap_with_spin_orbit_eV": 1.42}, "structure": {"cell": {"a": 6.071, "b": 7.195, "c": 7.576, "beta": 107.85}, "sites": [["Ba", "2e", 0.1831, 0.25, 0.2928], ["Te", "2e", 0.4667, 0.25, 0.8763], ["Se", "2e", 0.8636, 0.25, 0.8421], ["Se", "4f", 0.3055, 0.5242, 0.6727]], "relaxed_in": "r²SCAN+rVV10", "starting_structure": "a calculated one from the Alexandria database"}, "ground_state": {"method": "r²SCAN+rVV10", "program": "dft", "energy_above_hull_meV_per_atom": 35, "band_gap_eV": 0.95, "band_gap_with_spin_orbit_eV": 0.94, "magnetic_order": "none"}, "notes_on_the_results": {"notes": ["The remaining notes are on the crystal's structure and ground state.", "The crystal lies 35 meV per atom above another structure of this formula, one built by analogy with a form of BaTeS₃, in space group Pnma."]}, "run_times": {"this_property": ["HSE06 single point with band energies, 2 runs (10 atoms): 11 s (12 k-points, bands at 1 k-point) and 29 s (48 k-points, bands at 5 k-points) on 16 vCPUs (AMD EPYC).", "HSE06+SOC single point with band energies (10 atoms, 12 k-points, bands at 1 k-point): 86 s on 16 vCPUs (AMD EPYC).", "Together these used 34 vCPU-minutes."]}}